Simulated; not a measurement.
{"material": "amorphous Si₆₄Na₂₇P₉ oxide", "nominal_atomic_percent": {"Na": 10.23, "O": 62.12, "P": 3.41, "Si": 24.24}, "how_its_cells_were_made": "The learned potential PET-MAD-S 1.6 cooled 6 melts of about 100 atoms (starting temperature 4000 to 4500 K) at 87 to 99 K/ps, with its pressure corrected to DFT's, to 45% of their starting temperature, and then to 300 K in a few ps. VASP, in r²SCAN+rVV10 without spin, then relaxed each glass's atoms and volume at 0 K. Springs kept the hot anions from pairing. So fast a quench leaves more disorder than a real glass has, and the composition may really crystallise or unmix.", "cell": "Number 4 of 6. One cell's values scatter about the glass's.", "atoms_in_the_cell": {"Na": 11, "O": 63, "P": 3, "Si": 25}, "structure": {"method": "A learned potential's quench, last relaxed in r²SCAN+rVV10 by our DFT code.", "cubic_cell_side_angstrom": 11.334, "positions_angstrom": {"Na": [[10.54, 9.75, 1.22], [8.93, 10.31, 6.56], [8.45, 6.4, 3.19], [5.62, 9.85, 7.99], [1.46, 7.14, 9.56], [7.93, 0.74, 0.98], [4.91, 5.87, 3.98], [4.7, 6.1, 9.26], [2.97, 11.21, 2.81], [6.35, 10.16, 2.72], [6.55, 7.95, 4.99]], "O": [[6.27, 0.74, 6.3], [9.58, 7.0, 0.11], [6.45, 7.55, 2.48], [7.25, 8.2, 0.0], [5.86, 4.08, 10.07], [2.51, 8.84, 6.29], [9.65, 8.36, 3.01], [10.23, 3.54, 6.24], [9.46, 9.35, 10.42], [10.42, 10.66, 8.56], [5.05, 8.07, 6.61], [7.12, 5.71, 4.9], [4.25, 2.21, 5.6], [9.32, 2.04, 4.26], [8.33, 4.88, 9.68], [4.15, 10.53, 9.85], [8.35, 7.39, 9.07], [1.72, 3.25, 10.3], [4.92, 7.13, 0.23], [7.21, 3.32, 6.21], [0.5, 5.48, 10.95], [4.39, 5.18, 2.06], [1.44, 10.86, 7.47], [6.74, 2.1, 8.51], [7.03, 5.67, 0.55], [0.55, 5.64, 6.2], [7.95, 10.36, 8.63], [0.1, 6.02, 2.31], [4.32, 3.1, 8.15], [3.25, 0.1, 0.51], [7.93, 3.17, 0.19], [9.85, 4.75, 1.01], [0.2, 4.2, 8.41], [0.15, 0.9, 3.22], [8.05, 9.51, 4.66], [2.55, 4.03, 6.39], [8.74, 1.38, 6.81], [8.9, 10.71, 2.59], [1.71, 10.92, 4.88], [0.43, 1.61, 8.68], [11.1, 1.05, 5.83], [3.09, 6.52, 5.57], [5.96, 11.15, 0.64], [1.31, 10.84, 10.05], [9.65, 5.76, 7.52], [9.79, 2.14, 1.59], [1.87, 4.96, 4.0], [3.08, 7.04, 8.17], [9.15, 0.47, 10.45], [5.04, 4.67, 6.16], [7.0, 5.61, 7.58], [11.17, 3.54, 3.34], [1.55, 9.49, 2.05], [2.69, 7.22, 1.67], [2.53, 8.84, 11.14], [3.07, 5.43, 11.05], [3.87, 11.13, 6.49], [1.63, 4.02, 1.51], [0.47, 7.76, 0.57], [4.88, 0.07, 4.02], [10.43, 2.95, 10.49], [4.86, 1.69, 10.34], [10.43, 10.18, 4.58]], "P": [[9.11, 10.65, 9.53], [1.77, 8.34, 1.13], [9.17, 9.64, 3.64]], "Si": [[5.44, 2.71, 9.26], [0.57, 0.02, 8.69], [10.43, 2.15, 3.06], [0.19, 0.05, 4.61], [10.82, 6.15, 0.76], [2.73, 10.4, 10.68], [7.19, 1.89, 6.97], [2.02, 5.33, 5.56], [6.67, 4.87, 6.13], [0.34, 3.0, 9.48], [10.84, 4.77, 7.08], [8.64, 7.94, 10.57], [1.77, 4.51, 11.31], [4.77, 0.24, 11.08], [3.84, 6.16, 1.01], [0.86, 4.67, 2.8], [4.83, 0.67, 5.46], [8.34, 5.9, 8.43], [7.25, 4.48, 10.84], [6.4, 7.16, 0.95], [9.55, 3.29, 0.45], [2.43, 10.41, 6.28], [9.83, 2.06, 5.81], [4.04, 3.47, 6.57], [3.53, 7.62, 6.76]]}}, "density": {"method": "The volume that VASP's r²SCAN+rVV10 gave after the learned potential's quench.", "known_error": "It was 4% from the measured density (root mean square) in 45 oxide glasses and dense films.", "g_per_cm3": 2.34}, "thermal_conductivity": {"method": "Calculated by the harmonic theory of Allen and Feldman, in r²SCAN+rVV10 without spin, by our plane-wave PAW DFT code. That relaxed the cell's atoms again at its volume, to 0.003 eV/Å, and found its force constants by perturbation theory, at 500 eV and Γ. They were interpolated to 4×4×4 wavevectors, with the long-ranged forces of the Born charges. A mode's diffusivity sums its couplings to the others by the heat flux, and we gave that sum's delta function a Gaussian's standard deviation of 1.3 meV, which is four spacings of the lower half of the modes. The modes have Bose–Einstein statistics, and the structure is frozen at every temperature. Anharmonicity, the long free paths of sound waves, any electrons' heat and a film's interfaces are left out.", "known_error": "It usually reads low, and it failed its check on films. For about 55 bulk oxide glasses at room temperature, it gave a median 0.8 of the measured value, and 0.65 to 1.1 for eight in ten. About a quarter of those were measured as diffusivities, which we multiplied by our own heat capacities. For 19 oxide and nitride films the median was 0.8 too, but that range was 0.5 to 1.6, and it predicted the changes between one laboratory's films no better than assuming none. In–Zn and In–Ga–Zn oxides read 0.45 to 0.75, and no oxide of Hf or Zr could be checked. Other temperatures are nearly unchecked, and the cold values can be much lower still, as Si₃N₄'s was at 100 K.", "at_300_k_w_per_m_k": 0.793, "along_x_y_and_z_at_300_k_w_per_m_k": [0.852, 0.759, 0.767], "by_temperature_w_per_m_k": {"100 K": 0.436, "150 K": 0.579, "200 K": 0.674, "250 K": 0.742, "300 K": 0.793, "400 K": 0.863, "500 K": 0.908, "600 K": 0.938}}, "dielectric_response": {"method": "Perturbation theory in r²SCAN+rVV10 by our DFT code, on a shifted 2×2×2 mesh, with the ions' part from the harmonic modes at Γ. One soft mode can dominate that part in a cell.", "known_error": "These weren't themselves checked against measurements. In 356 oxide cells both constants were a median 2% above those of a method in VASP, whose static constant erred by about 25% against measured oxides. That one was 1.6 to 1.8 times too high for five of nine films with much La or Zr, and only 0.4 to 0.6 of the four highest measured constants, those of Nb₂O₅, SrTa₂O₆, LaLuO₃ and a bismuth borate.", "electronic_dielectric_constant": 2.2, "static_dielectric_constant": 5.22, "mean_born_charges_e": {"Na": 1.08, "O": -1.58, "P": 3.19, "Si": 3.13}}, "run_times": ["r²SCAN+rVV10 relaxation, perturbation theory with a field and Allen–Feldman sums in our DFT code (102 atoms): 454 s on 16 vCPUs (AMD EPYC)."]}